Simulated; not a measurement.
{"material": "amorphous Hf₀.₈La₀.₂O₁.₉ on Si₃Ge", "family": "amorphous insulators on silicon, germanium and other cubic channels", "design": {"channel": "Si3Ge", "host": "Hf", "guest": "La", "share": 0.2, "nitrogen": 0}, "what": "one cell of amorphous Hf₀.₈La₀.₂O₁.₉", "formula": "Hf24La6O57", "method": "Quenched from the melt with the learned potential PET-MAD, which also gave the vibrations, and relaxed with its cell in r²SCAN (our DFT code). The gap with vibrations is from one snapshot, so its difference from the gap at rest is noisy. A gap is at Γ. It passes over one filled level for every 20 anions, and up to as many empty ones that are spread over fewer than ten atoms. The optical permittivity is from r²SCAN in VASP.", "check_against_measurements": {"summary": "This method failed its check, against internal photoemission from one group on 12 channels and photoemission from seven groups on silicon. Between channels, a change in the insulator's conduction edge over the channel's valence edge was 0.68 eV off (root mean square), where 0.5 was allowed and predicting no change gives 0.70. A change of insulator was 0.69 eV off for electrons, against 0.64, and 0.87 for holes, against 0.92. Without silica, both were about twice as far off as predicting no change. Against internal photoemission, the conduction edges of insulators other than silica lay 0.5 eV too low on silicon, on average, and 0.5 eV too high on germanium. Barriers for holes were 0.7 eV too high on average, and Al₂O₃'s and HfO₂'s on silicon 0.9 to 2.3 eV too high. Nine of the alloy channels weren't compared, SiGe among them. The channel's gap, which the barrier for electrons subtracts, is unchecked, as are the density, the permittivity and the bonds.", "properties": {}}, "caveats": ["By our own rule, a cell is partly crystallised if its cations' strongest Bragg peak is over half a perfect crystal's. Glassy ones have 0.15 to 0.4 of it, and some lie between.", "The hybrid's gaps of these glasses can miss those of real films by about 2 eV either way. Silica's is 9.9 eV against a measured 8.9 (Afanas'ev and Stesmans, 2000)."], "quench_ps": 13.8, "partly_crystallised": false, "density_g_cm3": 8.109, "optical_permittivity_zz": 3.904, "gap_ev": {"r2scan": 4.598, "hse06": 5.67, "dielectric_dependent_pbe0": 6.479, "dielectric_dependent_pbe0_with_vibrations": 6.338}, "cations": {"Hf": {"anions_around": 6.208, "median_bond_angstrom": 2.09}, "La": {"anions_around": 7.333, "median_bond_angstrom": 2.524}}, "largest_force_left_ev_angstrom": 0.037, "structure_from_learned_potential": {"lattice_angstrom": [[10.697, 0.0, 0.0], [0.0, 10.697, 0.0], [0.0, 0.0, 10.697]], "sites_fractional": [["O", 0.4965, 0.3355, 0.9525], ["Hf", 0.1844, 0.3889, 0.3715], ["O", 0.1561, 0.2102, 0.7446], ["O", 0.1707, 0.5793, 0.7808], ["Hf", 0.6259, 0.386, 0.8075], ["O", 0.6744, 0.9247, 0.4945], ["O", 0.6784, 0.6712, 0.6058], ["O", 0.5881, 0.0495, 0.1986], ["Hf", 0.7231, 0.9162, 0.1475], ["O", 0.3484, 0.5986, 0.0346], ["Hf", 0.5171, 0.8999, 0.8644], ["Hf", 0.1579, 0.1087, 0.415], ["O", 0.0417, 0.2706, 0.3814], ["O", 0.5789, 0.2215, 0.7091], ["La", 0.9806, 0.6867, 0.2942], ["Hf", 0.6158, 0.0641, 0.6159], ["O", 0.1252, 0.4122, 0.5858], ["Hf", 0.1363, 0.5982, 0.5954], ["O", 0.3992, 0.8386, 0.0046], ["O", 0.7356, 0.4221, 0.6569], ["O", 0.944, 0.449, 0.7607], ["O", 0.156, 0.8623, 0.1095], ["Hf", 0.1421, 0.235, 0.0699], ["O", 0.9014, 0.1721, 0.7545], ["O", 0.357, 0.5497, 0.5591], ["La", 0.3623, 0.1952, 0.8241], ["Hf", 0.6507, 0.7479, 0.4333], ["O", 0.6384, 0.7718, 0.2361], ["O", 0.6735, 0.9397, 0.7625], ["O", 0.6903, 0.3366, 0.415], ["O", 0.4675, 0.7639, 0.5143], ["Hf", 0.8307, 0.8857, 0.8505], ["Hf", 0.8776, 0.9564, 0.4803], ["O", 0.8764, 0.7122, 0.8434], ["Hf", 0.5051, 0.6201, 0.6766], ["O", 0.7824, 0.1264, 0.5147], ["O", 0.9757, 0.142, 0.1016], ["Hf", 0.1135, 0.3923, 0.802], ["O", 0.4274, 0.2372, 0.1525], ["O", 0.6941, 0.2788, 0.1921], ["O", 0.2431, 0.1039, 0.9879], ["O", 0.2506, 0.3593, 0.946], ["O", 0.7274, 0.2862, 0.9393], ["Hf", 0.8785, 0.1792, 0.9377], ["O", 0.493, 0.0638, 0.9516], ["O", 0.5729, 0.5704, 0.3932], ["O", 0.6394, 0.8162, 0.9909], ["O", 0.7526, 0.0408, 0.9987], ["La", 0.4791, 0.3517, 0.5049], ["O", 0.4666, 0.4345, 0.7159], ["Hf", 0.499, 0.6994, 0.1055], ["Hf", 0.3279, 0.8815, 0.6], ["O", 0.1565, 0.5766, 0.3846], ["O", 0.9796, 0.9907, 0.9018], ["O", 0.9551, 0.6247, 0.5756], ["O", 0.3929, 0.7552, 0.2471], ["O", 0.1937, 0.3768, 0.1808], ["O", 0.0158, 0.3134, 0.9501], ["Hf", 0.5903, 0.1978, 0.0547], ["Hf", 0.6834, 0.1543, 0.3417], ["O", 0.9067, 0.9166, 0.673], ["O", 0.0351, 0.9365, 0.3558], ["La", 0.3565, 0.0019, 0.1553], ["Hf", 0.8242, 0.5902, 0.7104], ["Hf", 0.3535, 0.6418, 0.3938], ["Hf", 0.0227, 0.9728, 0.1709], ["O", 0.8943, 0.8396, 0.1275], ["Hf", 0.3761, 0.4177, 0.0997], ["O", 0.366, 0.4664, 0.3106], ["O", 0.8388, 0.7801, 0.4134], ["O", 0.1749, 0.102, 0.2272], ["La", 0.9037, 0.3078, 0.5688], ["O", 0.8153, 0.0219, 0.2891], ["La", 0.2163, 0.7484, 0.9283], ["O", 0.2852, 0.2513, 0.447], ["O", 0.5547, 0.5161, 0.135], ["O", 0.2955, 0.9939, 0.462], ["O", 0.8405, 0.5382, 0.2661], ["Hf", 0.0542, 0.0451, 0.7322], ["Hf", 0.6796, 0.4608, 0.2717], ["O", 0.1977, 0.9173, 0.7376], ["O", 0.0272, 0.0801, 0.5476], ["O", 0.5372, 0.1388, 0.4585], ["O", 0.6355, 0.5761, 0.8193], ["O", 0.4161, 0.7589, 0.7669], ["O", 0.2219, 0.7503, 0.5178], ["O", 0.4499, 0.0006, 0.6983]]}, "structure_after_r2scan": {"lattice_angstrom": [[10.861, -0.015, 0.072], [-0.015, 10.767, -0.003], [0.072, -0.003, 10.558]], "sites_fractional": [["O", 0.4971, 0.3355, 0.9521], ["Hf", 0.1856, 0.3883, 0.3734], ["O", 0.1568, 0.2082, 0.743], ["O", 0.1707, 0.5773, 0.7835], ["Hf", 0.6263, 0.3867, 0.8065], ["O", 0.6707, 0.9264, 0.4958], ["O", 0.6802, 0.6668, 0.6027], ["O", 0.5879, 0.0504, 0.1976], ["Hf", 0.7243, 0.9177, 0.1487], ["O", 0.3537, 0.5975, 0.0346], ["Hf", 0.5189, 0.9013, 0.8647], ["Hf", 0.1548, 0.1083, 0.4126], ["O", 0.044, 0.2713, 0.3775], ["O", 0.5738, 0.2238, 0.7079], ["La", 0.977, 0.6855, 0.3095], ["Hf", 0.6133, 0.0656, 0.6174], ["O", 0.1281, 0.4119, 0.5836], ["Hf", 0.1384, 0.5972, 0.5959], ["O", 0.4043, 0.8401, 0.0084], ["O", 0.7435, 0.42, 0.6595], ["O", 0.9492, 0.454, 0.7592], ["O", 0.1575, 0.854, 0.1064], ["Hf", 0.143, 0.2333, 0.0703], ["O", 0.9068, 0.173, 0.7567], ["O", 0.3542, 0.5512, 0.5633], ["La", 0.3626, 0.1936, 0.8241], ["Hf", 0.6492, 0.7508, 0.4344], ["O", 0.6384, 0.7726, 0.236], ["O", 0.6741, 0.9446, 0.7631], ["O", 0.6755, 0.3378, 0.4166], ["O", 0.4686, 0.765, 0.5158], ["Hf", 0.8301, 0.8881, 0.8477], ["Hf", 0.8733, 0.9621, 0.4768], ["O", 0.8686, 0.7145, 0.8386], ["Hf", 0.5063, 0.6204, 0.6762], ["O", 0.7772, 0.1302, 0.517], ["O", 0.9789, 0.1389, 0.1012], ["Hf", 0.1138, 0.3902, 0.8023], ["O", 0.4297, 0.2384, 0.1552], ["O", 0.6925, 0.2809, 0.1908], ["O", 0.2444, 0.103, 0.9876], ["O", 0.252, 0.357, 0.9433], ["O", 0.7271, 0.2832, 0.9358], ["Hf", 0.8794, 0.181, 0.9405], ["O", 0.4948, 0.0649, 0.9519], ["O", 0.5648, 0.5733, 0.3946], ["O", 0.6398, 0.8182, 0.9905], ["O", 0.7565, 0.0394, 0.9982], ["La", 0.4714, 0.3481, 0.5057], ["O", 0.4714, 0.4363, 0.7131], ["Hf", 0.504, 0.6999, 0.1049], ["Hf", 0.3286, 0.8829, 0.5961], ["O", 0.1596, 0.5765, 0.3838], ["O", 0.9801, 0.9889, 0.9022], ["O", 0.9591, 0.6239, 0.5679], ["O", 0.3968, 0.7544, 0.2484], ["O", 0.1973, 0.3744, 0.18], ["O", 0.0173, 0.3137, 0.9521], ["Hf", 0.59, 0.199, 0.0538], ["Hf", 0.6779, 0.1564, 0.3416], ["O", 0.9066, 0.9204, 0.6715], ["O", 0.0292, 0.938, 0.3514], ["La", 0.3601, 0.0018, 0.1591], ["Hf", 0.8265, 0.5895, 0.7064], ["Hf", 0.3578, 0.6391, 0.3942], ["Hf", 0.027, 0.9669, 0.1614], ["O", 0.8929, 0.8407, 0.1323], ["Hf", 0.3774, 0.4171, 0.0991], ["O", 0.3658, 0.4625, 0.3123], ["O", 0.8348, 0.7854, 0.4191], ["O", 0.1753, 0.0983, 0.2238], ["La", 0.907, 0.3048, 0.5703], ["O", 0.8081, 0.0247, 0.2921], ["La", 0.2271, 0.7438, 0.9266], ["O", 0.2811, 0.2473, 0.4457], ["O", 0.5541, 0.5168, 0.1353], ["O", 0.2905, 0.9928, 0.457], ["O", 0.8311, 0.5423, 0.2773], ["Hf", 0.0557, 0.043, 0.7313], ["Hf", 0.674, 0.4625, 0.2742], ["O", 0.1984, 0.9192, 0.7338], ["O", 0.023, 0.0829, 0.5456], ["O", 0.5334, 0.1359, 0.459], ["O", 0.6346, 0.5746, 0.8188], ["O", 0.4194, 0.7587, 0.7696], ["O", 0.2254, 0.7484, 0.5209], ["O", 0.4493, 0.999, 0.6986]]}, "run_times": ["r²SCAN and HSE06 on the channel's crystal in our DFT code (8 atoms): 120 s on 16 vCPUs (Intel Xeon).", "melt, quench and vibrations of the glass with PET-MAD, 6 runs (87 atoms): 775 to 842 s each on 4 vCPUs (Intel Xeon).", "r²SCAN relaxation of the glass in our DFT code, 6 runs (87 atoms): 113 to 552 s each on 16 vCPUs (AMD EPYC, Intel Xeon).", "levels of the glass in our DFT code, once with HSE06 and twice with dielectric-dependent PBE0, 6 runs (87 atoms): 281 to 565 s each on 16 vCPUs (AMD EPYC).", "melt and quench of the insulator on the channel with PET-MAD, 10 runs (220 atoms): 665 to 1,392 s each on 16 vCPUs (AMD EPYC, Intel Xeon).", "r²SCAN relaxation of the stack in our DFT code, 10 runs (220 atoms): 301 to 466 s each on 16 vCPUs (AMD EPYC, Intel Xeon)."]}